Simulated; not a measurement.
{"formula": "TiMoCrMn", "space_group": "F-43m", "property": "optical response and colour of a metal", "method": {"name": "r²SCAN", "program": "dft", "known_error": "In our tests on 21 metals, its reflectance near 633 nm missed the measured one by 4 percentage points in the median, but by 19 to 28 in copper, TiN and AuAl₂, and in an earlier test by 38 in VN."}, "notes": ["The spectrum is that of independent particles, without local fields or spin–orbit coupling. The free electrons' damping isn't calculated, but taken as 0.1 eV. The transitions between bands are smeared by 0.1 eV, and their lifetimes, which would smooth peaks and dips, are left out.", "A reflectance is a flat surface's at normal incidence, and the colour is that of its mirror reflection in daylight. They and ε are means over polarisations. The film is free-standing and has that mean ε, and the sunlight is AM1.5G. The sphere is far smaller than the wavelength, and a value for a range is a mean over photon energy.", "These are the figures of the magnetic order that is given, and can change much with that order. The plasma energy and colour can be far off if the moments are false.", "The lowest plasmon is taken as the first energy at which ε₁ rises through zero with an ε₂ under 2, or under 5 if that zero is sharp. The strongest peak of energy loss can lie far higher. Over 8 eV ε₁ often grazes zero, so the plasmon can be many eV wide, and another zero could have counted. Its energy hasn't been tested against measurement.", "The remaining notes are on the crystal's structure and ground state.", "r²SCAN puts the magnetic metals Cr, Fe and Co too low in energy beside many of their compounds, so one that has been made can seem unstable, most of all where that element is among its competing phases.", "r²SCAN can give a metal moments that are too large, or that the real one lacks, and can choose the wrong order."], "values": {"unscreened_plasma_energy_of_free_electrons_eV": 5.04, "lowest_plasmon_eV": 10.81, "interband_onset_eV": null, "reflectance_percent": {"450 nm": 64, "550 nm": 61, "633 nm": 59, "650 nm": 59}, "permittivity_at_633_nm": {"ε1": 13, "ε2": 37}, "interband_ε2": {"0.5 eV": 82, "0.75 eV": 32, "1 eV": 28, "1.25 eV": 27, "1.5 eV": 28, "2 eV": 37, "3 eV": 28, "5 eV": 13}, "colour_CIELAB": {"L*": 82, "a*": -1, "b*": -2, "C*": 2}, "sunlight_absorbed_by_an_opaque_piece_percent": 38, "daylight_through_a_10_nm_film_percent": 10, "absorption_of_a_small_sphere_in_water_um2_per_um3": {"400 to 700 nm": 7.2, "700 to 1350 nm": 3.9}, "mean_interband_ε2_from_800_to_2500_nm": 34}, "structure": {"cell": {"a": 5.981}, "sites": [["Ti", "4a", 0, 0, 0], ["Mo", "4b", 0.5, 0.5, 0.5], ["Cr", "4c", 0.25, 0.25, 0.25], ["Mn", "4d", 0.75, 0.75, 0.75]], "relaxed_in": "r²SCAN", "starting_structure": "a calculated one from the Alexandria database"}, "ground_state": {"method": "r²SCAN", "program": "dft", "energy_above_hull_meV_per_atom": 141, "magnetic_order": "ferromagnetic"}, "notes_on_the_results": {"notes": ["The mean ε₁ first rises through zero at 1.05 eV, but with an ε₂ of 30 that is too damped to count as a plasmon. The lowest zero that is sharp, or has little loss, is the plasmon at 10.81 eV.", "Up to 8 eV, the mean ε₂ of the transitions between bands has a local peak of 40 at 2.4 eV. It is already over 1 at 0.3 eV, the lowest energy that is looked at, so no onset is given. A clear window, in which it stays under 1 just above the plasmon, is looked for only where the plasmon lies under 5 eV.", "The absorption of a small sphere of it in water has no strong, clear peak between 0.5 and 5 eV, but rises to 27 μm² per μm³ by 5 eV. The sphere's plasmon needs ε₁ near −3.5 and a small ε₂."]}, "run_times": {"this_property": ["r²SCAN single point with independent-particle optics (4 atoms, 16×16×16 k-mesh, 66 bands, k·p interpolation between the k-points, spin-polarised): 2.5 min on 4 vCPUs (Intel Xeon)."]}}